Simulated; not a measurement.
{"formula": "Mg3VO4", "space_group": "P2/c", "property": "magnetic ordering temperature, exchange couplings and magnons", "method": {"name": "r²SCAN linear response, with a classical Monte Carlo", "program": "The DFT code and UppASD 6.0.2", "known_error": "On insulators it came within a fifth of the measured ordering temperature for 10 of 16 in our first test, but within a quarter for only 3 of 11 in a second, where it gave 0.5 to 5 times the measured one."}, "notes": ["These values belong to the calculated collinear order, which may well not be the real one, and another order would have others.", "The spins are turned slightly, with all the electrons free to relax, and the energy is mapped on E = −Σ J e·e over pairs of unit vectors, so a positive J favours parallel spins.", "The magnons are from linear spin-wave theory without anisotropy.", "The response is on a k-mesh of 75 points, with 332 empty bands and a smearing of 0.05 eV.", "The response leaves out the U with which the crystal was relaxed.", "The Curie–Weiss temperature is much rougher than an ordering temperature, and can have the wrong sign where couplings compete.", "A coupling's neighbours are the number of such pairs that an atom of its first site has, on average.", "With the same couplings, quantum spins S would have mean-field and Curie–Weiss temperatures (S + 1)/S times as large as these classical ones.", "The remaining notes are on the crystal's structure and ground state.", "In our tests on oxides, the gap in r²SCAN with a U missed measured ones by 0.5 eV on average, and was about as often too wide as too narrow.", "r²SCAN+U can choose the wrong magnetic order, or give one to a crystal that really has none."], "caution": "Some of these results are doubtful; see the notes after them.", "structure": {"cell": {"a": 5.203, "b": 5.996, "c": 5.162, "beta": 109.34}, "sites": [["Mg", "2e", 0, 0.1236, 0.25], ["Mg", "2e", 0, 0.626, 0.25], ["Mg", "2f", 0.5, 0.8769, 0.25], ["V", "2f", 0.5, 0.3792, 0.25], ["O", "4g", 0.2398, 0.3691, 0.5001], ["O", "4g", 0.2485, 0.1219, 0.9962]], "relaxed_in": "r²SCAN+U (U = 1 eV on V)", "starting_structure": "a calculated one from the Open Quantum Materials Database"}, "values": {"neel_temperature_K": null, "mean_field_temperature_K": 726, "curie_weiss_temperature_K": -759, "model_keeps_the_order": true, "magnon_bandwidth_meV": 130, "fastest_magnon_speed_km_per_s": 51, "slowest_magnon_speed_km_per_s": 2.5, "mean_spins_with_what_they_induce_μB": {"V": 2.84}, "chief_couplings": [{"pair": "V–V", "distance_Å": 2.96, "neighbours": 2, "spins": "opposed", "J_meV": -94.8}, {"pair": "V–V", "distance_Å": 5.16, "neighbours": 2, "spins": "parallel", "J_meV": -1.6}, {"pair": "V–V", "distance_Å": 6.0, "neighbours": 4, "spins": "opposed", "J_meV": -0.43}]}, "ground_state": {"method": "r²SCAN+U", "program": "dft", "energy_above_hull_meV_per_atom": 4, "magnetic_order": "antiferromagnetic"}, "notes_on_the_results": {"notes": ["In this calculation it is an insulator.", "All of one atom's couplings add up to: V +188 meV. In such a sum each counts as positive where it favours this order. The model fades them out between 7 and 14 Å, and each sum is of the faded ones, though the chief couplings are given whole. In the model, parallel spins lie 192 meV per spin above this order, with the structure held.", "In the model this order is stable against every small turn, so no spiral, canting or other order lies lower.", "In a classical Monte Carlo (UppASD) it orders at 66 K, against 726 K in mean field. Its couplings of over a twentieth of the strongest join the spins only into chains. The Monte Carlo's figure then rests on what little holds the order together, and on the shape of the sample that was simulated, so it isn't given as a value. Whether and where the real crystal orders would also depend on quantum fluctuations and on the anisotropy, which is left out.", "The remaining notes are on the crystal's structure and ground state.", "The lowest calculated mixture of competing phases rests on the fitted energy of V, with which that metal's compounds are usually off by 0.1 eV for each of its atoms, and seldom by over 0.3. Alloys and other metal-rich compounds of V are left out in r²SCAN+U, and one of them might lower the mixture."]}, "run_times": {"this_property": ["r²SCAN single point (32 atoms, 60 k-points, spin-polarised, light settings): 11 s on 16 vCPUs (AMD EPYC).", "r²SCAN single point with exchange couplings (32 atoms, 75 k-points, spin-polarised): 7.2 min on 16 vCPUs (AMD EPYC).", "UppASD, classical Heisenberg Monte Carlo temperature scan with the model's ground state and spin waves (4 spins and 300 couplings per cell, supercells of some thousands of spins): 49 s on 16 vCPUs (AMD EPYC).", "Together these used 2.2 vCPU-hours."]}}